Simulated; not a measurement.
{"formula": "ScNiSb", "space_group": "F-43m", "property": "point defect", "of": {"defect": "As on Sb's site"}, "method": {"name": "HSE06 supercell at one k-point, with the atoms held where r²SCAN left them after a search in PBEsol, and corrected for its size", "program": "VASP 6.6.1, with our DFT code for the band gap and the permittivities, and pydefect 0.10.1 for the correction", "known_error": "This sort of defect wasn't checked systematically, but donors' levels deeper than 0.1 eV were 0.3 eV from measured ones on average, and anion vacancies' 0.5 eV."}, "notes": ["An electron that might trap itself beside it wasn't sought. Only the nearest neighbours are listed, so longer bonds may be left out."], "caution": "The crystal's structure or ground state is in some doubt; see the notes after the results.", "values": {"host_band_gap_eV": 0.39, "stable_charges": [0], "transition_levels": []}, "structure": {"cell": {"a": 6.077}, "sites": [["Sc", "4a", 0, 0, 0], ["Ni", "4c", 0.25, 0.25, 0.25], ["Sb", "4b", 0.5, 0.5, 0.5]], "relaxed_in": "r²SCAN", "starting_structure": "a calculated one from the Materials Project"}, "ground_state": {"method": "r²SCAN", "program": "our DFT code", "energy_above_hull_meV_per_atom": 0, "magnetic_order": "none"}, "notes_on_the_results": {"notes": ["Charges from +2 to −2 were calculated, in a supercell of 48 atoms whose images lie 10.5 Å apart. There, at one mean-value k-point, away from Γ, VASP relaxed 15 defect structures with PBEsol, and then, with r²SCAN, the best at each charge that the defect held. A relaxation stops, often at its first step in the second functional, once it is predicted to gain under 4 meV more in the first or 8 meV in the second, and that gain is counted. One that runs out of steps may have up to 50 meV left. The size correction (after Kumagai and Oba) uses a static permittivity of 21.", "VASP then ran HSE06 on one of the defect's structures and on the perfect cell, with the atoms held. Those are the states that were stable in r²SCAN or might become so, and the hybrid hasn't tested any other charge. The valence-band top is the perfect cell's highest level, moved by r²SCAN's step from its k-point to the true top, and the gap of 0.4 eV is HSE06's by our DFT code. These values leave out spin–orbit coupling, which narrows the ground state's gap by 0.03 eV.", "The defect is neutral at every Fermi level, with no level found in the gap. No positive state was found to be stable in the gap. No negative state was found to be stable in the gap.", "Counting from the valence-band top, the study from r²SCAN's energies, in the same gap, has no level in the gap.", "At a charge of 0, it has 4 Ni at 2.57 Å and 6 Sc at 2.99 Å, where Sb had 4 Ni at 2.63 Å and 6 Sc at 3.04 Å.", "The remaining notes are on the crystal's structure and ground state.", "Without spin–orbit coupling, a narrow gap in r²SCAN of a compound of Sb, Te, Hg or Tl can be too wide as well as too narrow."]}, "run_times": {"this_property": ["Our DFT code, r²SCAN single point (3 atoms, 6×6×6 k-mesh): 3 s on 4 vCPUs (Intel Xeon Platinum 8488C).", "Our DFT code, HSE06 single point with band energies (3 atoms, 7×7×7 k-mesh, bands at 2 k-points): 16 s on 16 vCPUs (AMD EPYC).", "Our DFT code, r²SCAN single point with band energies (3 atoms, 7×7×7 k-mesh, bands at 4 k-points): 9 s on 4 vCPUs (AMD EPYC).", "Our DFT code, r²SCAN DFPT Γ-point phonons, permittivity and Born charges with their ground state (3 atoms, 7×7×7 k-mesh, further k-points of its own for the field's response): 14 s on 4 vCPUs (AMD EPYC).", "pydefect, finite-size charge corrections, 12 runs: 2 to 3 s each on 4 vCPUs, summing to 27 s.", "Its runs, timed or not, include those on the perfect crystal, and the semilocal search for the defect's structures."]}}